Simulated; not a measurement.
{"formula": "Zr2Zn2InAl", "space_group": "P-6m2", "property": "orbital make-up of the electronic states", "method": {"name": "r²SCAN, with Löwdin's projections of the states", "program": "our DFT code", "known_error": "In our tests on 61 crystals, our DFT code and VASP agreed within 0.05 eV on a centre and 1 point on a share nine times in ten, but another choice of orbitals often changes a share by 10 to 60% of itself, and typically moves a centre by 0.1 eV, or by 0.3 for an early metal's d and 0.7 for a metal's p."}, "notes": ["Our DFT code projects the states on free atoms' orbitals, made orthogonal by Löwdin's method, and our own script averages over energy, so counts and shares are approximate.", "A shell's centre is the mean energy of the middle 80% of its filled states, over all its element's atoms, and its marks are the means around their 10% and 90% points. Its count includes its share of the bonds, so a formally empty shell has one too.", "In our tests against measurement (in arXiv:1505.05245 and arXiv:2007.11150), r²SCAN put the d states of Zn and Cd 1.6 to 3.2 eV too high.", "Energies are from the Fermi level, and states are counted down to −17 eV. A shell may have gaps between its marks, so its centre is a mean and needn't be a level. Weight in a distant band can pull a mark far out, and the centre too.", "Densities of states are of both spins, and are converged to about 5%, except beside narrow peaks and in dips. Those at the Fermi level are averaged over about 0.1 eV, so beside a steep edge they take in its tail.", "The rest of the states lies in shells that aren't named, such as most elements' outer s, or in no orbital, as between the atoms. Most metals' empty p shells aren't projected on, so their neighbours' counts and shares take in part of that weight.", "These states are calculated without spin–orbit coupling, which would split In 5p."], "values": {"filled_shells": {"Zr 4d": {"electrons_per_atom": 3.4, "centre_eV": -1.93, "lower_mark_eV": -5.6, "upper_mark_eV": -0.4}, "Zn 3d": {"electrons_per_atom": 9.9, "centre_eV": -7.62, "lower_mark_eV": -7.9, "upper_mark_eV": -7.4}, "In 5s": {"electrons_per_atom": 1.2, "centre_eV": -6.64, "lower_mark_eV": -8.8, "upper_mark_eV": -3.3}, "In 5p": {"electrons_per_atom": 2.9, "centre_eV": -2.91, "lower_mark_eV": -6.7, "upper_mark_eV": -1.0}, "Al 3p": {"electrons_per_atom": 2.8, "centre_eV": -2.73, "lower_mark_eV": -6.5, "upper_mark_eV": -1.0}}, "states_at_the_fermi_level_per_eV_per_atom": 0.34, "mean_states_per_eV_per_atom_in_ranges_from_the_fermi_level": {"−1.5 to 0 eV": 0.56, "−0.3 to 0 eV": 0.33, "0 to 0.3 eV": 0.3, "0 to 1.5 eV": 0.5}, "shares_at_the_fermi_level_percent": {"Zr 4d": 76, "Al 3p": 8, "In 5p": 4, "Zn 3d": 1, "the rest": 11}, "states_at_the_fermi_level_per_eV_per_atom_of_its_element": {"Zr 4d": 0.77, "Zn 3d": 0.012, "In 5s": 0.005, "In 5p": 0.085, "Al 3p": 0.15}}, "structure": {"cell": {"a": 4.441, "c": 6.487}, "sites": [["Zr", "2g", 0, 0, 0.2407], ["Zn", "1c", "1/3", "2/3", 0], ["Zn", "1f", "2/3", "1/3", 0.5], ["In", "1d", "1/3", "2/3", 0.5], ["Al", "1e", "2/3", "1/3", 0]], "relaxed_in": "r²SCAN", "starting_structure": "a calculated one from the Open Quantum Materials Database"}, "ground_state": {"method": "r²SCAN", "program": "our DFT code", "energy_above_hull_meV_per_atom": 34, "magnetic_order": "none"}, "notes_on_the_results": {"notes": ["Within 1.5 eV of the Fermi level the density of states, per eV and atom and averaged over about 0.1 eV, is highest (1.00) at +1.25 eV. Within 1.5 eV of the Fermi level it is lowest (0.24) at +0.35 eV."]}, "run_times": {"this_property": ["Our DFT code, r²SCAN single point with density of states (6 atoms, 486 k-points, 2,890-point k-mesh for the density of states): 49 s on 4 vCPUs (AMD EPYC)."]}}